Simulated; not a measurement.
{"formula": "K3YF6", "space_group": "P2_1/c", "property": "relaxed structure and ground state", "method": {"name": "vdW-DF2", "program": "VASP 6.6.1", "in_general": "The crystal is relaxed with density functional theory in VASP, a plane-wave PAW code, using vdW-DF2, a nonlocal van der Waals functional, with spin. DFT starts from a learned potential's guess (PET-MAD or PET-OMat) where that lies near the starting structure, and from the starting structure too where the guess goes far. A few collinear magnetic orders are tried wherever a moment survives, and the relaxation keeps the starting symmetry unless such an order lowers it. All this is at 0 K, for perfectly ordered crystals, without zero-point energy, spin–orbit coupling or a Hubbard U. VASP gives the energies, forces and stresses, and our own optimiser moves the atoms and the cell, with the stress corrected for the finite cutoff."}, "structure": {"cell": {"a": 6.387, "b": 6.668, "c": 10.98, "beta": 124.21}, "sites": [["K", "2a", 0, 0, 0], ["K", "4e", 0.2241, 0.0556, 0.7434], ["Y", "2d", 0.5, 0, 0.5], ["F", "4e", 0.1683, 0.1784, 0.4486], ["F", "4e", 0.2529, 0.7302, 0.4232], ["F", "4e", 0.3966, 0.063, 0.2744]], "relaxed_in": "vdW-DF2", "starting_structure": "a calculated one from the Materials Project", "before_relaxation": {"space_group": "P2_1/c", "cell": {"a": 6.282, "b": 6.567, "c": 10.779, "beta": 124.17}, "sites": [["K", "2a", 0, 0, 0], ["K", "4e", 0.2237, 0.0563, 0.7431], ["Y", "2d", 0.5, 0, 0.5], ["F", "4e", 0.1695, 0.1776, 0.4501], ["F", "4e", 0.252, 0.7318, 0.4235], ["F", "4e", 0.3944, 0.0634, 0.2741]]}}, "values": {"volume_Å3_per_atom": 19.34, "density_g_per_cm3": 2.75, "formation_energy_eV_per_atom": -3.644, "band_gap_eV": 6.21, "least_direct_gap_eV": 6.3, "magnetic_order": "none"}, "notes_on_the_results": {"notes": ["Relaxed K₃YF₆: space group P2_1/c, 20 atoms in the primitive cell, 19.34 Å³ per atom, 2.75 g/cm³", "Neighbours: K1 has 6 F (2 at 2.60, 2 at 2.66 and 2 at 2.68 Å) [KF₆ octahedron, angles 82 to 98°]. K2 has 8 F at 2.66 to 3.49 Å [1 more F at 3.94 Å]. Y has 6 F (2 at 2.21 and 4 at 2.22 Å) [YF₆ octahedron]. F1 has 1 Y at 2.21 Å and 4 K (2 at 2.60 to 2.69 and 2 at 3.04 to 3.16 Å). F2 has 1 Y at 2.22 Å and 4 K (2 at 2.68, 1 at 2.90 and 1 at 3.49 Å). F3 has 1 Y at 2.22 Å and 3 K (2 at 2.66 and 1 at 2.72 Å). The shortest K–K distance is 3.70 Å and K–Y 3.77 Å.", "Formation energy: −3.644 eV per atom, from bcc K (space group Im-3m), hcp Y (space group P6_3/mmc) and F₂ molecules.", "Magnetism: no moments survive from a start with parallel spins.", "Band gap (vdW-DF2): 6.21 eV, indirect, from the zone-boundary point k = (0.5, 0, 0) to Γ. The least direct gap is 6.30 eV, at Γ. Here k is in the reciprocal axes of the conventional cell."]}, "run_times": {"this_calculation": ["VASP, vdW-DF2 single point, 2 runs (20 atoms): 53 s (12 k-points, spin-polarised, light settings) and 1.7 min (60 k-points) on 32 vCPUs.", "The learned potential PET-OMat, finite-difference Hessian to precondition DFT's relaxation (20 atoms): 10 s on 4 vCPUs (AMD EPYC).", "VASP, vdW-DF2 relaxation (20 atoms, 12 k-points, 4 steps): 3.6 min on 32 vCPUs (AMD EPYC).", "VASP, vdW-DF2 single point with band energies (20 atoms, 24 k-points, bands at 114 k-points): 4.3 min on 32 vCPUs (AMD EPYC).", "Together these used 5.6 vCPU-hours."]}}